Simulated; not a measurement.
{"formula": "Y2Ru3IrGe4", "space_group": "P-4m2", "property": "optical response and colour of a metal", "method": {"name": "r²SCAN", "program": "dft", "known_error": "In our tests on 21 metals, its reflectance near 633 nm missed the measured one by 4 percentage points in the median, but by 19 to 28 in copper, TiN and AuAl₂, and in an earlier test by 38 in VN."}, "notes": ["The spectrum is that of independent particles, without local fields or spin–orbit coupling. The free electrons' damping isn't calculated, but taken as 0.1 eV. The transitions between bands are smeared by 0.1 eV, and their lifetimes, which would smooth peaks and dips, are left out.", "A reflectance is a flat surface's at normal incidence, and the colour is that of its mirror reflection in daylight. They and ε are means over polarisations. The film is free-standing and has that mean ε, and the sunlight is AM1.5G. The sphere is far smaller than the wavelength, and a value for a range is a mean over photon energy.", "The lowest plasmon is taken as the first energy at which ε₁ rises through zero with an ε₂ under 2, or under 5 if that zero is sharp. The strongest peak of energy loss can lie far higher. Over 8 eV ε₁ often grazes zero, so the plasmon can be many eV wide, and another zero could have counted. Its energy hasn't been tested against measurement."], "values": {"unscreened_plasma_energy_of_free_electrons_eV": 4.25, "least_unscreened_plasma_energy_over_polarisations_eV": 3.61, "polarisation_of_plasmon_and_onset": "along c", "lowest_plasmon_eV": 17.87, "interband_onset_eV": null, "reflectance_percent": {"450 nm": 38, "550 nm": 46, "633 nm": 44, "650 nm": 45}, "permittivity_at_633_nm": {"ε1": 6.2, "ε2": 14}, "interband_ε2": {"0.5 eV": 28, "0.75 eV": 29, "1 eV": 18, "1.25 eV": 12, "1.5 eV": 11, "2 eV": 14, "3 eV": 10, "5 eV": 8.5}, "colour_CIELAB": {"L*": 73, "a*": -5, "b*": 6, "C*": 8}, "sunlight_absorbed_by_an_opaque_piece_percent": 50, "daylight_through_a_10_nm_film_percent": 28, "width_of_hyperbolic_range_eV": 0.0, "absorption_of_a_small_sphere_in_water_um2_per_um3": {"400 to 700 nm": 17, "700 to 1350 nm": 7.8}, "mean_interband_ε2_from_800_to_2500_nm": 19}, "structure": {"cell": {"a": 4.216, "c": 9.902}, "sites": [["Y", "2g", 0, 0.5, 0.2468], ["Ru", "1a", 0, 0, 0], ["Ru", "1b", 0.5, 0.5, 0], ["Ru", "1c", 0.5, 0.5, 0.5], ["Ir", "1d", 0, 0, 0.5], ["Ge", "2g", 0, 0.5, 0.6238], ["Ge", "2g", 0, 0.5, 0.8809]], "relaxed_in": "r²SCAN", "starting_structure": "a guess, made by putting other elements into another crystal's structure, and relaxing or resizing it with learned potentials"}, "ground_state": {"method": "r²SCAN", "program": "dft", "energy_above_hull_meV_per_atom": 0, "magnetic_order": "none"}, "notes_on_the_results": {"notes": ["The free electrons' plasma energy is 4.25 eV (3.6 across c and 5.3 along c). The plasmon is given for light polarised along c, where the crystal conducts best. That polarisation's ε₁ first rises through zero at 2.00 eV, but with an ε₂ of 7.5 that is too damped to count as a plasmon. The lowest zero that is sharp, or has little loss, is the plasmon at 17.87 eV.", "Up to 8 eV, the mean ε₂ of the transitions between bands has local peaks of 17 at 2.2 eV and 11 at 4.5 eV. For light polarised along c, the ε₂ of the transitions between bands is already over 1 at 0.3 eV, the lowest energy that is looked at, so no onset is given. A clear window, in which it stays under 1 just above the plasmon, is looked for only where the plasmon lies under 5 eV.", "At 633 nm, by axis, ε is 9.5 + 18i across c and −0.49 + 7.7i along c. Depending on the polarisation, it reflects 46% across c and 39% along c, a contrast of 7 points.", "The absorption of a small sphere of it in water has no strong, clear peak between 0.5 and 5 eV, but rises to 49 μm² per μm³ by 5 eV. The sphere's plasmon needs ε₁ near −3.5 and a small ε₂.", "From 1.13 eV to 1.99 eV, ε₁ is negative for one polarisation and positive for another, and that is the widest of several such stretches. But to count as hyperbolic it has to be larger in size than ε₂ in both, and no such range is 0.05 eV wide. Within that stretch it comes nearest at 1.49 eV, where ε is 9.5 + 13i across c and −6.8 + 9.0i along c."]}, "run_times": {"this_property": ["r²SCAN single point with independent-particle optics (10 atoms, 300 k-points, 75-point k-mesh for the optics, 157 bands, k·p interpolation between the k-points): 56 s on 4 vCPUs (AMD EPYC)."]}}